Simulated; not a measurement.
{"formula": "CsNaAsCl6", "space_group": "P312", "property": "orbital make-up of the electronic states", "method": {"name": "r²SCAN+rVV10, with Löwdin's projections of the states", "program": "our DFT code", "known_error": "In our tests on 61 crystals, our DFT code and VASP agreed within 0.05 eV on a centre and 1 point on a share nine times in ten, but another choice of orbitals often changes a share by 10 to 60% of itself, and typically moves a centre by 0.1 eV, or by 0.3 for an early metal's d and 0.7 for a metal's p."}, "notes": ["Our DFT code projects the states on free atoms' orbitals, made orthogonal by Löwdin's method, and our own script averages over energy, so counts and shares are approximate.", "A shell's centre is the mean energy of the middle 80% of its filled states, over all its element's atoms, and its marks are the means around their 10% and 90% points. Its count includes its share of the bonds, so a formally empty shell has one too.", "Energies are from the valence-band top, and states are counted down to −17 eV. A shell may have gaps between its marks, so its centre is a mean and needn't be a level. Weight in a distant band can pull a mark far out, and the centre too.", "The shares of the highest filled and the lowest empty state are means over any states that are degenerate with them. Those within 0.3 eV can differ, since a flatter band nearby can outweigh that state.", "The rest of the states lies in shells that aren't named, such as most elements' outer s, or in no orbital, as between the atoms. Most metals' empty p shells aren't projected on, so their neighbours' counts and shares take in part of that weight.", "The empty d shell of Cs isn't projected on, so the other atoms' shares take in part of that weight.", "These states are calculated without spin–orbit coupling, which would split Cs 5p.", "The remaining notes are on the crystal's structure and ground state.", "r²SCAN+rVV10 can choose the wrong magnetic order, or give one to a crystal that really has none."], "caution": "The crystal's structure or ground state is in some doubt; see the notes after the results.", "values": {"filled_shells": {"Cs 5p": {"electrons_per_atom": 6.0, "centre_eV": -6.95, "lower_mark_eV": -7.0, "upper_mark_eV": -6.6}, "As 4s": {"electrons_per_atom": 1.7, "centre_eV": -10.7, "lower_mark_eV": -16.1, "upper_mark_eV": -2.1}, "As 4p": {"electrons_per_atom": 2.3, "centre_eV": null, "lower_mark_eV": null, "upper_mark_eV": -4.6}, "Cl 3p": {"electrons_per_atom": 5.5, "centre_eV": -2.13, "lower_mark_eV": -4.3, "upper_mark_eV": -1.2}}, "shares_within_0.3_eV_of_the_valence_band_top_percent": {"Cl 3p": 73, "As 4s": 24, "the rest": 3}, "shares_within_0.3_eV_of_the_conduction_band_bottom_percent": {"Cl 3p": 72, "As 4s": 25, "the rest": 3}, "shares_of_the_highest_filled_state_percent": {"Cl 3p": 73, "As 4s": 24, "the rest": 3}, "shares_of_the_lowest_empty_state_percent": {"Cl 3p": 70, "As 4s": 24, "the rest": 6}}, "structure": {"cell": {"a": 6.75, "c": 7.49}, "sites": [["Cs", "1a", 0, 0, 0], ["Na", "1d", "1/3", "2/3", 0.5], ["As", "1f", "2/3", "1/3", 0.5], ["Cl", "6l", 0.3853, 0.0405, 0.6856]], "relaxed_in": "r²SCAN+rVV10", "starting_structure": "a calculated one from the Alexandria database"}, "ground_state": {"method": "r²SCAN+rVV10", "program": "our DFT code", "energy_above_hull_meV_per_atom": 105, "magnetic_order": "antiferromagnetic", "kind_of_order_is_decided_in_this_method": false}, "notes_on_the_results": {"notes": ["Part of As 4p lies far down, among the s bands, which pull its lower mark down to −14.8 eV, and can pull its centre too, which comes out at −6.58 eV, so neither is given as a value.", "The highest energy at which Cs 5p holds most of the states is −6.83 eV, and the next band begins 1.95 eV above that.", "The remaining notes are on the crystal's structure and ground state.", "The magnetic order is undecided, since the lowest states are too close to rank with confidence.", "The gap depends on the order: in r²SCAN+rVV10 and on the same k-points, another state, with a net moment of 1.0 μB per formula unit, has a gap that is 0.19 eV narrower.", "In r²SCAN+rVV10, a gap as narrow as this crystal's is often half the real one, or less."]}, "run_times": {"this_property": ["Our DFT code, r²SCAN+rVV10 single point with density of states (18 atoms, 75 k-points, 400-point k-mesh for the density of states, spin-polarised): 2.9 min on 16 vCPUs (Intel Xeon)."]}}